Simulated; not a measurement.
{"formula": "Sr2RhRuO6", "space_group": "R-3", "property": "relaxed structure and formation energy", "method": {"name": "r²SCAN", "program": "dft", "known_error": "On oxides and halides in our tests, it missed measured formation enthalpies by 0.07 eV per atom and volumes by 1% on average. Its competing phases and elements may have used any of our builds. Put on one zero, their energies agreed within 0.13 meV per atom in nine of ten, but about one magnetic run in fifty ended in another state."}, "notes": ["A learned potential took the relaxation's first steps, and DFT finished it. No distortion of lower symmetry was looked for, except any that an order of spins or orbitals brings, so the crystal may be unstable against one.", "The hull is built from a list of measured and predicted phases of these elements, in the same method. Most of those were relaxed by a learned potential and then loosely by DFT, which in a few left the potential's cell as it was.", "In our tests the cohesive energies of 22 transition metals missed by 0.4 eV per atom on average, and a compound carries its elements' errors in proportion.", "Through its 9 O, Sr shares faces with 1 Rh and 1 Ru, edges with 6 Sr, 3 Rh and 3 Ru, and corners with 6 Sr. Through its 6 O, Rh shares faces with 2 Sr, edges with 6 Sr, and corners with 6 Ru. Through its 6 O, Ru shares faces with 2 Sr, edges with 6 Sr, and corners with 6 Rh.", "The formation energy is relative to fcc Sr (ferromagnetic in r²SCAN, unlike the real metal; the moments lower that metal by about 8 meV per Sr atom), fcc Rh, hcp Ru and O₂ molecules.", "Our list of phases has no other structure of this formula, so none was compared.", "The calculation leaves out spin–orbit coupling, which is strong on Ru, and can change or remove the moments, and with them the order and any gap.", "r²SCAN can choose the wrong magnetic order, or give one to a crystal that really has none."], "caution": "Some of these results are doubtful; see the notes after them.", "values": {"formation_energy_eV_per_atom": -1.98, "energy_above_hull_meV_per_atom": 0, "cohesive_energy_eV_per_atom": 5.22, "band_gap_eV": 0.17, "gap_is_direct": false, "least_direct_gap_eV": 0.48, "density_g_per_cm3": 6.5, "volume_Å3_per_atom": 12.14, "magnetic_order": "ferromagnetic", "kind_of_order_is_decided_in_this_method": true, "net_moment_μB_per_formula_unit": 3.0, "dimensions_of_bonding": 3, "is_polar": false, "nearest_neighbours_Å": {"Ru–O": 1.96, "Rh–O": 2.03, "Sr–O": 2.47}, "neighbours": {"Sr": "9 O (3 at 2.47, 3 at 2.77 and 3 at 2.78 Å) [3 more O at 3.15 Å]", "Rh": "6 O at 2.03 Å [RhO₆ octahedron]", "Ru": "6 O at 1.96 Å [RuO₆ octahedron]", "O": "1 Ru at 1.96 Å, 1 Rh at 2.03 Å (Ru–O–Rh 160°) and 3 Sr (1 at 2.47, 1 at 2.77 and 1 at 2.78 Å)"}, "shortest_distances_of_other_pairs_Å": {"Sr–Rh": 3.32, "Sr–Ru": 3.34, "Sr–Sr": 3.92, "Rh–Ru": 3.93}, "lowest_mixture_of_other_formulas": [{"formula": "Sr4Ru2O9", "space_group": "P321", "share_of_atoms": 0.5, "formation_energy_eV_per_atom": -2.319, "structure_is_from": "the Materials Project"}, {"formula": "Sr3Rh16O32", "space_group": "P-1", "share_of_atoms": 0.17, "formation_energy_eV_per_atom": -1.254, "structure_is_from": "the Materials Project"}, {"formula": "SrRuO3", "space_group": "Pnma", "share_of_atoms": 0.167, "formation_energy_eV_per_atom": -2.052, "structure_is_from": "the Materials Project"}, {"formula": "SrRh2O4", "space_group": "Pnma", "share_of_atoms": 0.163, "formation_energy_eV_per_atom": -1.602, "structure_is_by_analogy": true}], "energy_above_that_mixture_meV_per_atom": -3}, "structure": {"cell": {"a": 5.618, "c": 13.327}, "sites": [["Sr", "6c", 0, 0, 0.2494], ["Rh", "3a", 0, 0, 0], ["Ru", "3b", 0, 0, 0.5], ["O", "18f", 0.0074, 0.4427, 0.2492]], "relaxed_in": "r²SCAN", "before_relaxation": {"source": "a calculated one from the Alexandria database", "space_group": "R-3", "cell": {"a": 5.698, "c": 13.461}, "sites": [["Sr", "6c", 0, 0, 0.2494], ["Rh", "3a", 0, 0, 0], ["Ru", "3b", 0, 0, 0.5], ["O", "18f", 0.0069, 0.4361, 0.2493]]}}, "notes_on_the_results": {"notes": ["The band gap runs from the top of the valence bands at Γ in the majority spin to the bottom of the conduction bands at a point near k = (0.02, 0.23, 0.47) in the other. The least direct gap within one spin lies at a point near k = (0.07, 0.29, 0.66). Here k is in the reciprocal axes of the conventional cell.", "Without a U, the gap in r²SCAN of a compound with moments on an open d shell can be several times too narrow."]}, "run_times": {"relaxation_and_ground_state": ["The learned potential PET-MAD, first guess at the structure, which DFT may not use (10 atoms): 13 s on 4 vCPUs (AMD EPYC).", "r²SCAN single point, 7 runs: from 5 s (10 atoms, 98 k-points, light settings) to 16 s (10 atoms, 7×7×7 k-mesh, spin-polarised) on 4 vCPUs (AMD EPYC), summing to 58 s.", "r²SCAN single point, 7 runs (spin-polarised): from 10 s (10 atoms, 400 k-points) to 90 s (40 atoms, 128 k-points) on 16 vCPUs (AMD EPYC), summing to 3.6 min.", "r²SCAN relaxation (10 atoms, 162 k-points, spin-polarised, 5 steps): 7 s on 16 vCPUs (AMD EPYC).", "r²SCAN single point with band energies, 3 runs (10 atoms, 8×8×8 k-mesh, spin-polarised): from 12 s (bands at 47 k-points) to 17 s (bands at 174 k-points) on 16 vCPUs (AMD EPYC), summing to 41 s.", "Together these used 76 vCPU-minutes."]}}